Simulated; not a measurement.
{"formula": "K2InPu3O12", "space_group": "C2", "property": "effective masses", "method": {"name": "r²SCAN without spin–orbit coupling or phonons, as the bare bands' conductivity masses, averaged over each edge's carriers at 300 K", "program": "The DFT code and BoltzTraP2 26.3.1"}, "notes": ["A carrier's mass is the harmonic mean over directions.", "The distance to the next band is the least at one k-point, among the states within 0.1 eV of the edge.", "A density-of-states mass is that of one band with both spins which would hold as many carriers.", "The moments are held in their order, which a real crystal may have lost at 300 K. Another order, even of nearly the same energy, can halve or double a heavy mass.", "Values are capped at 50 mₑ. A heavier mass is only rough, and the interpolation's noise can make it far too light.", "In reality an actinide's 5f bands are much changed by spin–orbit coupling and by correlation, which are left out, so the figures for any edge that is made of them are only a rough guide.", "Coordinates of k are in the reciprocal axes of the conventional cell.", "The remaining notes are on the crystal's structure and ground state.", "The crystal's structure is within 0.1 Å of space group C2/m.", "A partly filled 5f shell has several states in r²SCAN, and a calculation can end in one that is up to 0.1 eV per atom above the lowest, with another gap and another ranking of the magnetic orders. An order of the 5f electrons can distort a crystal far more here than it really does: in our tests it strained a cubic one by 3.5%.", "r²SCAN puts the filled 5f levels of plutonium too high and the empty ones too low, so the real gap may be much wider than r²SCAN's, as it was by 1.5 to 2 eV in our tests of three dioxides.", "With spin–orbit coupling a gap in r²SCAN is usually too narrow, so it needn't be nearer the real one than the gap without.", "r²SCAN can choose the wrong magnetic order, or give one to a crystal that really has none."], "caution": "Some of these results are doubtful; see the notes after them.", "structure": {"cell": {"a": 12.818, "b": 7.925, "c": 7.582, "beta": 121.88}, "sites": [["K", "4c", 0.1728, 0, 0.3549], ["In", "2a", 0, 0.4975, 0], ["Pu", "2b", 0, 0.4973, 0.5], ["Pu", "4c", 0.25, 0.2475, 0.9999], ["O", "4c", 0.0675, 0.4973, 0.3199], ["O", "4c", 0.124, 0.3198, 0.675], ["O", "4c", 0.1241, 0.6747, 0.6752], ["O", "4c", 0.1319, 0.2984, 0.0692], ["O", "4c", 0.1319, 0.6966, 0.0694], ["O", "4c", 0.1879, 0.9975, 0.9402]], "relaxed_in": "r²SCAN", "starting_structure": "a calculated one from the Alexandria database"}, "values": {"electron_mass_mₑ": 4.7, "electron_masses_by_direction_mₑ": {"at 20° from the normal to the ab plane": 3.0, "along b": 5.9, "at 20° from a": 7.1}, "electron_density_of_states_mass_mₑ": 3.0, "effective_density_of_conduction_states_at_300_K_per_cm3": 1.3e+20, "conduction_bottom_at": "zone-boundary point k = (1, 0, −0.5)", "distance_to_the_next_conduction_band_of_its_spin_eV": 0.0, "distance_to_the_conduction_bottom_of_the_other_spin_eV": 0.48, "hole_mass_mₑ": 11, "hole_masses_by_direction_mₑ": {"along b": 6.9, "at 20° from [101]": 8.8, "at 13° from [10−1]": "over 50"}, "hole_density_of_states_mass_mₑ": 7.9, "effective_density_of_valence_states_at_300_K_per_cm3": 5.5e+20, "valence_top_at": "near k = (0.95, 0.48, −0.47)", "distance_to_the_next_valence_band_of_its_spin_eV": 0.02, "distance_to_the_valence_top_of_the_other_spin_eV": 0.74}, "ground_state": {"method": "r²SCAN", "program": "dft", "energy_above_hull_meV_per_atom": 120, "magnetic_order": "ferromagnetic", "kind_of_order_is_decided_in_this_method": false}, "notes_on_the_results": {"notes": ["Holes, whose edge lies at a point near k = (0.95, 0.48, −0.47): 6.90 mₑ along b, 8.78 at 20° from [101] and 50 at 13° from [10−1], with a harmonic mean of 10.8. Their density-of-states mass, that of one band with both spins which would hold as many carriers as all their valleys do, is 7.87 mₑ. At the edge's own wavevector, the next band of its spin lies 0.13 eV lower. Among the states within 0.1 eV of the edge, that vertical distance falls to about 0.02 eV. The other spin's edge lies about 0.74 eV lower.", "HSE06 puts the valence top at zone-boundary point k = (1, 0, −0.5), so the holes' masses may differ from these.", "The gap of these bands, 0.82 eV, is well under HSE06's, 2.18, so their edges may be other states than the real ones, or have other shapes.", "The remaining notes are on the crystal's structure and ground state.", "The crystal's relaxation began in space group R-3m with 18 atoms in the primitive cell, and didn't keep that symmetry.", "The ground state's moments on plutonium are the spins alone, without the orbital moments that spin–orbit coupling brings. The real moments on plutonium, and their order, may be quite different, or they may vanish.", "The magnetic order is undecided, since an order that lay near or below parallel spins in rougher runs has no final run on this structure."], "on_the_method": {"known_error": "We have no test on magnets or on bands as narrow as its electrons' and holes', whose masses depend strongly on the functional, and whose real carriers often hop as small polarons."}}, "run_times": {"this_property": ["r²SCAN single point with band energies, 6 runs (18 atoms, 5×5×5 k-mesh, spin-polarised): from 74 s (bands at 1 k-point) to 4.9 min (bands at 291 k-points) on 16 vCPUs (Intel Xeon), summing to 19 min.", "BoltzTraP2, band interpolation and Boltzmann transport (18 atoms, 9 bands, 400 irreducible k-points): 9 s on 4 vCPUs (AMD EPYC).", "Together these used 5.0 vCPU-hours."]}}